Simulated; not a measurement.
{"formula": "LaPd6Al12", "space_group": "R-3m", "property": "relaxed structure and formation energy", "method": {"name": "r²SCAN", "program": "dft", "known_error": "On alloys and other crystals with few anions or none in our tests, it missed measured formation enthalpies by 0.05 eV per atom and volumes by 1.5% on average. Its competing phases and elements may have used any of our builds. Put on one zero, their energies agreed within 0.13 meV per atom in nine of ten, but about one magnetic run in fifty ended in another state."}, "notes": ["A learned potential took the relaxation's first steps, and DFT finished it. No distortion of lower symmetry was looked for, except any that an order of spins or orbitals brings, so the crystal may be unstable against one.", "The hull is built from a list of measured and predicted phases of these elements, in the same method. Most of those were relaxed by a learned potential and then loosely by DFT, which in a few left the potential's cell as it was.", "In our tests the cohesive energies of 22 transition metals missed by 0.4 eV per atom on average, and a compound carries its elements' errors in proportion.", "The states at the Fermi level are averaged over about 0.1 eV.", "A label such as Al1 counts that element's sites, in the structure's order.", "The formation energy is relative to double hcp La, fcc Pd (ferromagnetic in r²SCAN, unlike the real metal; the moments lower that metal by about 10 meV per Pd atom) and fcc Al.", "Our list of phases has no other structure of this formula, so none was compared."], "structure": {"cell": {"a": 11.318, "c": 8.746}, "sites": [["La", "3a", 0, 0, 0], ["Pd", "18h", 0.143, 0.857, 0.5786], ["Al", "18g", 0.3846, 0, 0.5], ["Al", "18h", 0.0849, 0.9151, 0.3211]], "relaxed_in": "r²SCAN", "before_relaxation": {"source": "a calculated one from the Alexandria database", "space_group": "R-3m", "cell": {"a": 11.387, "c": 8.807}, "sites": [["La", "3a", 0, 0, 0], ["Pd", "18h", 0.1434, 0.8566, 0.5779], ["Al", "18g", 0.3853, 0, 0.5], ["Al", "18h", 0.0842, 0.9158, 0.3202]]}}, "values": {"formation_energy_eV_per_atom": -0.653, "energy_above_hull_meV_per_atom": 99, "cohesive_energy_eV_per_atom": 4.42, "band_gap_eV": 0.0, "states_at_fermi_level_per_eV_per_atom": 0.32, "unenhanced_sommerfeld_coefficient_mJ_per_K2_per_mol_of_atoms": 0.75, "density_g_per_cm3": 5.65, "volume_Å3_per_atom": 17.02, "magnetic_order": "none", "dimensions_of_bonding": 3, "is_polar": false, "nearest_neighbours_Å": {"Pd–Al": 2.48, "La–Al": 3.26}, "neighbours": {"La": "18 Al (6 at 3.26 and 12 at 3.81 Å) and 6 Pd at 3.81 Å", "Pd": "8 Al at 2.48 to 2.90 Å, 2 Pd at 3.12 Å and 1 La at 3.81 Å", "Al1": "4 Pd (2 at 2.48 and 2 at 2.62 Å), 7 Al at 2.61 to 3.41 Å and 2 La at 3.81 Å", "Al2": "4 Pd (1 at 2.52, 2 at 2.59 and 1 at 2.90 Å), 5 Al (2 at 2.79, 2 at 2.88 and 1 at 3.21 Å) and 1 La at 3.26 Å"}, "lowest_mixture_of_other_formulas": [{"formula": "Pd2Al3", "space_group": "P-3m1", "share_of_atoms": 0.499, "formation_energy_eV_per_atom": -0.804, "structure_is_from": "the Materials Project"}, {"formula": "La4Pd9Al24", "space_group": "P-1", "share_of_atoms": 0.41, "formation_energy_eV_per_atom": -0.726, "structure_is_by_analogy": true}, {"formula": "LaPd2Al8", "space_group": "C2/m", "share_of_atoms": 0.091, "formation_energy_eV_per_atom": -0.589, "structure_is_by_analogy": true}], "energy_above_that_mixture_meV_per_atom": 99}, "notes_on_the_results": {"notes": ["No lower state came from starting with parallel spins."]}, "run_times": {"relaxation_and_ground_state": ["The learned potential PET-MAD, first guess at the structure, which DFT may not use (19 atoms): 9 s on 4 vCPUs (AMD EPYC).", "r²SCAN single point, 2 runs (19 atoms): 9 s (100 k-points, light settings) and 19 s (28 k-points, spin-polarised) on 4 vCPUs (Intel Xeon).", "r²SCAN single point, 3 runs (19 atoms): from 8 s to 9 s (both of those: 100 k-points, spin-polarised, light settings) on 16 vCPUs (AMD EPYC), summing to 26 s.", "r²SCAN relaxation, 2 runs (19 atoms): 13 s (175 k-points, 5 steps) and 24 s (7×7×7 k-mesh, 4 steps) on 16 vCPUs (AMD EPYC).", "r²SCAN single point with band energies (19 atoms, 175 k-points, bands at 103 k-points): 12 s on 16 vCPUs (AMD EPYC).", "Together these used 22 vCPU-minutes."]}}